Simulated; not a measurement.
{"formula": "CaZn(SO4)2", "space_group": "C2/m", "property": "point defect", "of": {"defect": "O vacancy", "site": ["O", "4i", 0.2468, 0, 0.5628]}, "method": {"name": "r²SCAN supercell at one k-point, searched from several starting structures in PBEsol, corrected for its size, and set against HSE06's band edges", "program": "VASP 6.6.1, with our DFT code for the band edges and the permittivity, and pydefect 0.10.1 for the correction", "known_error": "Seven anion vacancies' levels were 0.6 eV from measured ones on average; formation energies were 0.5 eV off for Schottky and Frenkel pairs, nearly all in halides, and a like calculation of neutral oxygen vacancies was 0.8 eV off."}, "notes": ["Only the nearest neighbours are listed, so longer bonds may be left out.", "The remaining notes are on the crystal's structure and ground state.", "The gap in r²SCAN is typically 20 to 30% too narrow, by our tests."], "caution": "Some of these results are doubtful; see the notes after them.", "structure": {"cell": {"a": 7.987, "b": 5.249, "c": 7.062, "beta": 92.79}, "sites": [["Ca", "2a", 0, 0, 0], ["Zn", "2c", 0, 0, 0.5], ["S", "4i", 0.3626, 0, 0.7288], ["O", "4i", 0.2468, 0, 0.5628], ["O", "4i", 0.2806, 0, 0.9106], ["O", "8j", 0.0287, 0.2682, 0.276]], "relaxed_in": "r²SCAN", "starting_structure": "a calculated one, made by putting other elements into a structure from the Materials Project or the Crystallography Open Database and relaxing it with the learned potential PET-OMat"}, "values": {"stable_charges": null, "transition_levels": null, "formation_energy_with_fermi_level_at_valence_band_top_eV": null, "formation_energy_with_fermi_level_in_mid_gap_eV": null}, "ground_state": {"method": "r²SCAN", "program": "our DFT code", "energy_above_hull_meV_per_atom": 16, "magnetic_order": "none"}, "notes_on_the_results": {"notes": ["By its imaginary polar vibration the perfect crystal would distort at 0 K, and these numbers are for the undistorted form.", "Charges from +2 to −2 were calculated, in a supercell of 96 atoms whose images lie 10.5 Å apart. There, at one mean-value k-point, away from Γ, VASP relaxed twelve defect structures with PBEsol, and then, with r²SCAN, the best at each charge that the defect held. A relaxation stops, often at its first step in the second functional, once it is predicted to gain under 4 meV more in the first or 8 meV in the second, and that gain is counted. One that runs out of steps may have up to 50 meV left. The size correction (after Kumagai and Oba) uses a static permittivity taken as 6 to 75 by axis. In our DFT code's perturbation theory with r²SCAN a polar vibration is imaginary, at 46i cm⁻¹, so the crystal has no static permittivity of its own, and that vibration is taken as real and very soft. Of three sites it is on the one that is lowest at a charge of +2, by 0.69 and 1.49 eV in PBEsol. Its other charges were started only there, and on another site its levels may differ.", "The band edges are HSE06's, by our DFT code, 7.1 eV apart. Aligned by the mean electrostatic potential, HSE06's valence-band top lies 0.88 eV below r²SCAN's, and its conduction-band bottom 0.45 eV above r²SCAN's, whose gap is 5.75 eV with the supercell's settings. Unless it is said below, a deep level stays put while those edges move, so its depth changes by that edge's shift.", "The defect's levels aren't settled, since the perfect crystal itself gains by the distortion that the defect sets off.", "What follows is what came out all the same, and none of it is settled. Started from the distortion around one of the defect's states, the perfect supercell falls by 0.17 eV in PBEsol, and each state's energy may hold a gain of that kind. As the Fermi level rises through the gap, the defect's charge goes from +2 to 0, then −2. (+2/0) lies 2.22 eV above the valence-band top and 4.87 eV below the conduction-band bottom. It takes more than one electron at once (negative U), and there the charge +1 lies 0.42 eV higher. (0/−2) lies 5.87 eV above the valence-band top and 1.22 eV below the conduction-band bottom. It takes more than one electron at once, but there the charge −1 lies 0.06 eV higher, so near that a negative U isn't shown.", "At a charge of +2, one O atom nearby moves 1.2 Å towards the site, and then has 1 S at 1.43 Å, while one other O atom moves 1.1 Å towards the site. At a charge of 0, its nearest S (at first 1.46 Å away) moves about 0.2 Å inwards. At a charge of −2, its nearest S (at first 1.46 Å away) moves about 0.05 Å outwards.", "Formation energy, not settled: 0.85 eV with the Fermi level in mid-gap (−3.58 eV at the valence-band top and −1.59 eV at the conduction-band bottom), under the conditions of growth that favour the defect most, with a chemical potential, counted from the element at 0 K, of −1.86 eV for O, in equilibrium with solid ZnSO₄ (structure by analogy) and solid ZnS from the Materials Project. Under the conditions that favour it least, it costs 0.76 eV more. Where the energy is below zero, the defect would form until it had moved the Fermi level. These energies put the crystal 16 meV per atom above its competing phases of other formulas, which is within the functional's error, so it is taken as level with them, which narrows the chemical potentials' range or fixes them.", "At a charge of +2 the defect can capture an electron from the conduction-band bottom, which frees 4.45 eV. Its luminescence isn't settled, since its levels aren't, so these numbers are only for information. The atoms then move, by 10.0 amu^½ Å in mass-weighted distance, and give 4.40 eV to phonons, so the emission peaks at 0.05 eV. Of that relaxation, 0.39 eV is the correction for the cell's size, mostly for the ions' polarisation beyond it. The motion and its forces are only those within the cell. By the forces that set off that motion, the phonons' mean energy is 16 meV, and so the Huang–Rhys factor is 272. That makes the band 0.63 eV wide at half its height in the cold, and 1.14 eV at 300 K. The two states' parabolas cross 0.00 eV up, which is the classical barrier to capture without light. Any error in HSE06's gap passes into these energies. This capture is at the level (+2/+1), 2.64 eV above the valence-band top and 4.45 eV below the conduction-band bottom. That isn't among the levels above, since the state at a charge of +1 misses being stable by 0.42 eV where it comes nearest. In that state, with one unpaired electron and 96% of the atoms' spin on one S and three O, its nearest S (at first 1.46 Å away) moves about 0.15 Å outwards."]}, "run_times": {"this_property": ["Our DFT code, r²SCAN single point (12 atoms, 60 k-points): 12 s on 4 vCPUs (Intel Xeon).", "Our DFT code, HSE06 single point with band energies (12 atoms, 48 k-points, bands at 3 k-points): 35 s on 16 vCPUs (Intel Xeon).", "Our DFT code, r²SCAN single point with band energies (12 atoms, 147 k-points, bands at 4 k-points): 14 s on 4 vCPUs (Intel Xeon).", "Our DFT code, r²SCAN DFPT Γ-point phonons, permittivity and Born charges with their ground state (12 atoms, 60 k-points, further k-points of its own for the field's response): 13 s on 16 vCPUs (AMD EPYC).", "pydefect, finite-size charge corrections, 16 runs: 2 to 5 s each on 4 vCPUs (AMD EPYC), summing to 52 s.", "Its runs, timed or not, include those on the perfect crystal, and any on an element, but not those behind its hull of competing phases."]}}